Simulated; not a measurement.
{"formula": "Zr2NiZn16", "space_group": "R3m", "property": "electric field gradients and quadrupole couplings", "method": {"name": "r²SCAN", "program": "our DFT code", "known_error": "In our tests on 74 crystals, 83 quadrupole couplings of various elements lay typically 10% from the measured ones, and within 25% four times in five, though small ones can be far off."}, "notes": ["The gradients are for atoms at rest. Vzz is the tensor's principal value of largest size. A coupling is the size of eQVzz/h, for the isotope's tabulated quadrupole moment Q (Stone, IAEA, INDC(NDS)-0833, 2021). A site's number counts its element's sites in the structure's order.", "The gradient at Ni is less sure than the known error says. In our repeats of gradients over 0.3 × 10²¹ V/m² that passed our other checks, our DFT code's and VASP's sizes differed by over a quarter at 17 of 48 sites of Ni and 12 of 44 of Ir, against 4% of all others."], "caution": "Some of these results are doubtful; see the notes after them.", "values": {"sites": {"Zr1": {"Vzz_1e21_V_per_m2": 0.27, "asymmetry": 0.0, "isotope": "91Zr", "quadrupole_coupling_size_MHz": 1.14, "highest_NQR_line_MHz": 0.342}, "Zr2": {"Vzz_1e21_V_per_m2": -1.47, "asymmetry": 0.0, "isotope": "91Zr", "quadrupole_coupling_size_MHz": 6.24, "highest_NQR_line_MHz": 1.87}, "Ni": {"Vzz_1e21_V_per_m2": -1.46, "asymmetry": 0.0, "isotope": "61Ni", "quadrupole_coupling_size_MHz": 5.72, "highest_NQR_line_MHz": 2.86}, "Zn1": {"Vzz_1e21_V_per_m2": -4.51, "asymmetry": 0.0, "Vzz_axis": "along c (towards a neighbouring Ni)", "isotope": "67Zn", "quadrupole_coupling_size_MHz": 13.3, "highest_NQR_line_MHz": 3.99}, "Zn2": {"Vzz_1e21_V_per_m2": 0.88, "asymmetry": 0.88, "Vzz_axis": "at right angles to c", "isotope": "67Zn", "quadrupole_coupling_size_MHz": 2.61, "highest_NQR_line_MHz": 0.703}, "Zn3": {"Vzz_1e21_V_per_m2": 2.5, "asymmetry": 0.58, "Vzz_axis": "at 77° to its shortest bond (to Zn)", "isotope": "67Zn", "quadrupole_coupling_size_MHz": 7.39, "highest_NQR_line_MHz": 2.1}, "Zn4": {"Vzz_1e21_V_per_m2": -1.63, "asymmetry": 0.91, "Vzz_axis": "at right angles to c", "isotope": "67Zn", "quadrupole_coupling_size_MHz": 4.82, "highest_NQR_line_MHz": 1.29}, "Zn5": {"Vzz_1e21_V_per_m2": -2.71, "asymmetry": 0.51, "Vzz_axis": "at 43° to its shortest bond (to Zn)", "isotope": "67Zn", "quadrupole_coupling_size_MHz": 8.01, "highest_NQR_line_MHz": 2.29}}}, "structure": {"cell": {"a": 8.65, "c": 12.718}, "sites": [["Zr", "3a", 0, 0, 0], ["Zr", "3a", 0, 0, 0.3366], ["Ni", "3a", 0, 0, 0.5625], ["Zn", "3a", 0, 0, 0.7631], ["Zn", "9b", 0.1626, 0.8374, 0.498], ["Zn", "9b", 0.1641, 0.8359, 0.1486], ["Zn", "9b", 0.173, 0.827, 0.8483], ["Zn", "18c", 0.0387, 0.3718, 0.3306]], "relaxed_in": "r²SCAN", "starting_structure": "a calculated one from the Alexandria database"}, "ground_state": {"method": "r²SCAN", "program": "our DFT code", "energy_above_hull_meV_per_atom": 32, "magnetic_order": "none"}, "notes_on_the_results": {"notes": ["At Zr1, Zr2 and Ni, a coarser mesh of k-points may change the gradient by up to a quarter, or by 0.04 × 10²¹ V/m² where it is small.", "Where the asymmetry is near 1, Vzz's sign and axis say little."]}, "run_times": {"this_property": ["Our DFT code, r²SCAN single point with electric field gradients, 2 runs (19 atoms): 33 s (400 k-points) and 84 s (864 k-points) on 16 vCPUs (Intel Xeon)."]}}